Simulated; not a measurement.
{"formula": "V2Ru3Pt3", "space_group": "Pmmm", "property": "plasma frequency and Fermi velocity", "method": {"name": "r²SCAN", "program": "The DFT code and BoltzTraP2 26.3.1", "known_error": "In our tests on 28 metals, its plasma frequencies missed the measured ones by 13% in the median and were mostly too high, most of all in the magnets Fe and FeSn, at 1.7 and 2.6 times the measured."}, "notes": ["BoltzTraP2 interpolated the bands from 2047 irreducible k-points. The sums over the Fermi surface are at 300 K, without spin–orbit coupling. The plasma frequency is Drude's, unscreened. All electrons are taken to have one mean free path λ, which isn't calculated. Correlations that make electrons heavier are left out."], "structure": {"cell": {"a": 3.81, "b": 3.877, "c": 7.541}, "sites": [["V", "2q", 0, 0, 0.2417], ["Ru", "1b", 0.5, 0, 0], ["Ru", "1d", 0.5, 0, 0.5], ["Ru", "1e", 0, 0.5, 0], ["Pt", "1g", 0, 0.5, 0.5], ["Pt", "2t", 0.5, 0.5, 0.2488]], "relaxed_in": "r²SCAN", "starting_structure": "a calculated one from the Alexandria database"}, "values": {"plasma_frequency_eV": 4.76, "rms_fermi_velocity_1e5_m_per_s": 5.03, "resistivity_times_mean_free_path_1e-16_ohm_m2": 11.5, "lowest_plasma_frequency_eV": 3.86, "highest_plasma_frequency_eV": 5.38, "resistivity_times_mean_free_path_along_best_axis_1e-16_ohm_m2": 9.44, "resistivity_times_mean_free_path_along_worst_axis_1e-16_ohm_m2": 16.5}, "ground_state": {"method": "r²SCAN", "program": "dft", "energy_above_hull_meV_per_atom": 7, "magnetic_order": "none"}, "notes_on_the_results": {"notes": ["The plasma frequency is 5.38 eV along b, 4.93 along a and 3.86 along c, with a root mean square of 4.76. On their own k-mesh, these sums have 0.48 states per eV and atom at the Fermi level.", "The resistivity times λ is 9.44 × 10⁻¹⁶ Ω m² along b, 10.6 along a and 16.5 along c, with a harmonic mean of 11.5."]}, "run_times": {"this_property": ["r²SCAN single point with band energies (8 atoms, 392 k-points, bands at 125 k-points): 17 s on 4 vCPUs (AMD EPYC).", "r²SCAN single point with band energies, 7 runs (8 atoms, 392 k-points): from 8 s (bands at 304 k-points) to 17 s (bands at 1,023 k-points) on 16 vCPUs (AMD EPYC), summing to 90 s.", "BoltzTraP2, band interpolation and Boltzmann transport, 4 runs (8 atoms): from 5 s (12 bands, 125 irreducible k-points) to 38 s (13 bands, 2,047 irreducible k-points) on 4 vCPUs (AMD EPYC), summing to 57 s.", "Together these used 29 vCPU-minutes."]}}